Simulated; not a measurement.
{"formula": "BaAl(BO3)F2", "space_group": "P-62c", "property": "point defect", "of": {"defect": "Al vacancy"}, "method": {"name": "HSE06 supercell at one k-point, with the atoms held where r²SCAN left them after a search in PBEsol, and corrected for its size", "program": "VASP 6.6.1, with our DFT code for the band gap and the permittivities, and pydefect 0.10.1 for the correction"}, "notes": ["Charges from +3 to −3 were calculated, in a supercell of 64 atoms whose images lie 9.8 Å apart. There, at one mean-value k-point, away from Γ, VASP relaxed 37 defect structures with PBEsol, and then, with r²SCAN, the best at each charge that the defect held. A relaxation stops, often at its first step in the second functional, once it is predicted to gain under 4 meV more in the first or 8 meV in the second, and that gain is counted. One that runs out of steps may have up to 50 meV left. The size correction (after Kumagai and Oba) uses a static permittivity of 8.7 to 9.3 by axis.", "At a charge of −1 or above, the vacancy's holes can bond the anions around it in many ways. So further starting structures brought those anions together, or moved one towards the empty site. The most promising new structures, if any, were also relaxed in r²SCAN, and count where it finds them clearly lower. A still lower one isn't ruled out.", "Each charge's spin was chosen at a k-point that splits degenerate levels, and in PBEsol unless another came close there, so a higher one may be the true one. Only the nearest neighbours are listed, so longer bonds may be left out.", "The remaining notes are on the crystal's structure and ground state.", "The gap in r²SCAN is typically 20 to 30% too narrow, by our tests."], "caution": "Some of these results are doubtful; see the notes after them.", "structure": {"cell": {"a": 4.887, "c": 9.372}, "sites": [["Ba", "2a", 0, 0, 0], ["Al", "2c", "1/3", "2/3", 0.25], ["B", "2d", "2/3", "1/3", 0.25], ["O", "6h", 0.3829, 0.0555, 0.25], ["F", "4f", "1/3", "2/3", 0.0538]], "relaxed_in": "r²SCAN", "starting_structure": "a calculated one from the Materials Project"}, "values": {"host_band_gap_eV": 8.3, "stable_charges": [2, 1, 0, -1, -2, -3], "transition_levels": [{"charges": "+2/+1", "above_valence_band_eV": 0.77, "below_conduction_band_eV": 7.53}, {"charges": "+1/0", "above_valence_band_eV": 1.07, "below_conduction_band_eV": 7.23}, {"charges": "0/-1", "above_valence_band_eV": 2.36, "below_conduction_band_eV": 5.95}, {"charges": "-1/-2", "above_valence_band_eV": 2.46, "below_conduction_band_eV": 5.84}, {"charges": "-2/-3", "above_valence_band_eV": 3.1, "below_conduction_band_eV": 5.21}]}, "ground_state": {"method": "r²SCAN", "program": "our DFT code", "energy_above_hull_meV_per_atom": 0, "magnetic_order": "none"}, "notes_on_the_results": {"notes": ["VASP then ran HSE06 on seven of the defect's structures and on the perfect cell, with the atoms held. Those are the states that were stable in r²SCAN or might become so, and the hybrid hasn't tested any other charge. The valence-band top is the perfect cell's highest level, moved by r²SCAN's step from its k-point to the true top, and the gap of 8.3 eV is HSE06's by our DFT code.", "A hybrid can put a charge's structures and spins in another order than r²SCAN does, and tends to favour bonds between anions. So any other one that r²SCAN had relaxed was to be repeated too, if by r²SCAN's differences of energy it would come within 0.2 eV of being stable in HSE06, or within 0.8 eV where it has more such bonds than r²SCAN's choice. That added three runs, at a charge of +1 and 0. For the charge of +1, a state with two unpaired electrons lies 0.09 eV below the first one that HSE06 ran, and takes its place. r²SCAN had put it about as low as its own choice.", "As the Fermi level rises through the gap, the defect's charge goes from +2 to +1, then 0, then −1, then −2, then −3. (+2/+1) lies 0.77 eV above the valence-band top and 7.53 eV below the conduction-band bottom. (+1/0) lies 1.07 eV above the valence-band top and 7.23 eV below the conduction-band bottom. (0/−1) lies 2.36 eV above the valence-band top and 5.95 eV below the conduction-band bottom. (−1/−2) lies 2.46 eV above the valence-band top and 5.84 eV below the conduction-band bottom. (−2/−3) lies 3.10 eV above the valence-band top and 5.21 eV below the conduction-band bottom.", "Counting from the valence-band top, the study from r²SCAN's energies, in the same gap, has (+2/+1) at 0.94 eV; (+1/0) at 1.03 eV; (0/−1) at 2.15 eV; (−1/−2) at 2.63 eV; (−2/−3) at 3.41 eV.", "At a charge of −3, its 3 nearest O (at first 1.79 Å away) move about 0.25 Å outwards, and its 2 nearest F (at first 1.84 Å away) move about 0.55 Å outwards. At a charge of −2, with one unpaired electron and 58% of the atoms' spin on one O, its 3 nearest O (at first 1.79 Å away) move by 0.1 to 0.7 Å outwards, and its 2 nearest F (at first 1.84 Å away) move about 0.5 Å outwards. At a charge of −1, with two unpaired electrons and 76% of the atoms' spin on three O, its 3 nearest O (at first 1.79 Å away) move about 0.2 Å outwards, and its 2 nearest F (at first 1.84 Å away) move about 0.45 Å outwards. At a charge of 0, with three unpaired electrons and 77% of the atoms' spin on three O, its 3 nearest O (at first 1.79 Å away) move about 0.2 Å outwards, and its 2 nearest F (at first 1.84 Å away) move about 0.3 Å outwards. At a charge of +1, with two unpaired electrons and 79% of the atoms' spin on two O, one O atom nearby moves 1.9 Å, into the empty site, and then has 1 O at 1.36 Å. At a charge of +2, with one unpaired electron and 77% of the atoms' spin on one O, one O atom nearby moves 1.9 Å, into the empty site, and then has 1 O at 1.33 Å.", "At a charge of +3, HSE06 leaves a force of 1.4 eV/Å, net of any in the perfect cell, on an atom of a localised state that misses being stable by 0.34 eV, so that state might gain up to some tenths of an eV by relaxing.", "The charge −1 is stable by only 0.05 eV, which is within this method's error, so it may not be stable at all. In the study in r²SCAN, the last hole at a charge of +2 and +1 is bound hardly more deeply, if at all, than one that traps itself in the perfect crystal, which gains 1.19 eV with its self-interaction avoided. So it may belong or pass to the host, and those charges may not be stable. HSE06 often makes so wide a gap too narrow, by a few tenths of an eV or, in the widest, by over 2 eV, so levels may lie further from one edge or both than is given, and one just inside the true gap may be missed."], "on_the_method": {"known_error": "This sort of defect wasn't checked systematically, but donors' levels deeper than 0.1 eV were 0.3 eV from measured ones on average, and anion vacancies' 0.5 eV."}}, "run_times": {"this_property": ["Our DFT code, r²SCAN single point (16 atoms, 75 k-points): 14 s on 4 vCPUs (Intel Xeon).", "Our DFT code, HSE06 single point with band energies (16 atoms, 32 k-points, bands at 2 k-points): 30 s on 16 vCPUs (Intel Xeon).", "Our DFT code, r²SCAN single point with band energies (16 atoms, 108 k-points, bands at 4 k-points): 19 s on 4 vCPUs (Intel Xeon).", "Our DFT code, r²SCAN DFPT Γ-point phonons, permittivity and Born charges with their ground state (16 atoms, 75 k-points, further k-points of its own for the field's response): 27 s on 16 vCPUs (AMD EPYC).", "pydefect, finite-size charge corrections, 49 runs: 1 to 4 s each on 4 vCPUs, summing to 1.9 min.", "Its runs, timed or not, include those on the perfect crystal, and the semilocal search for the defect's structures."]}}